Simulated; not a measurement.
{"formula": "Sr3Al2O6", "space_group": "I4/mmm", "property": "refractive index and optical absorption", "method": {"name": "r²SCAN by independent particles, moved to HSE06's gap, without excitons, local fields, phonons or spin–orbit coupling", "program": "dft", "known_error": "In our tests on 54 crystals with direct gaps over 1.2 eV, it missed the refractive index measured below the gap by 3% on average, while Abbe numbers were about a quarter too high, and absorption near the edge was often only half the measured."}, "notes": ["The onsets share the error of HSE06's gap. In our tests on 150 semiconductors to which it gave 1 to 4 eV, HSE06 missed the measured gap by 0.3 eV on average, and was up to about 1 eV too narrow in ionic ones.", "Coordinates of k are in the reciprocal axes of the conventional cell.", "The remaining notes are on the crystal's structure and ground state.", "The gap in r²SCAN is typically 20 to 30% too narrow, by our tests."], "structure": {"cell": {"a": 3.75, "c": 20.174}, "sites": [["Sr", "2a", 0, 0, 0], ["Sr", "4e", 0, 0, 0.1826], ["Al", "4e", 0, 0, 0.396], ["O", "4e", 0, 0, 0.307], ["O", "8g", 0, 0.5, 0.0858]], "relaxed_in": "r²SCAN", "starting_structure": "a calculated one from the Alexandria database"}, "values": {"refractive_index_at_long_wavelengths": 1.8, "electronic_permittivity": 3.24, "refractive_index_at_589_nm": 1.82, "refractive_index_at_589_nm_by_polarisation": {"across c": 1.82, "along c": 1.84}, "birefringence_at_long_wavelengths": 0.024, "birefringence_at_589_nm": 0.026, "abbe_number": 47, "onset_of_direct_absorption_at_1_per_μm_eV": 4.62, "onset_above_band_gap_eV": 0.98, "onset_of_direct_absorption_at_10_per_μm_eV": 5.71, "direct_absorption_at_589_nm_per_μm": 0, "efficiency_of_an_ideal_solar_cell_0.5_μm_thick_by_direct_absorption_percent": 0.0}, "measured": ["Measured on Sr3(AlO3)2 (phase not stated): refractive index 1.728 (at 589 nm).", "Measured on Sr3Al2O6 (Pa-3): refractive index 1.728 (powder, at 589 nm, grain immersion)."], "ground_state": {"method": "r²SCAN", "program": "dft", "energy_above_hull_meV_per_atom": 42, "magnetic_order": "none"}, "notes_on_the_results": {"notes": ["Every transition is moved up by 1.08 eV, which makes the least direct gap 3.86 eV, as in HSE06. The band gap in HSE06 is 3.64 eV, and without phonons nothing is absorbed between the two.", "The transition across r²SCAN's least direct gap, at the zone-boundary point k = (0.5, 0.5, 0), is forbidden or nearly so: its Kane energy 2|p|²/m is under 0.01 eV. The first transition at that point whose mean Kane energy is 1 eV or more lies 2.75 eV higher.", "Direct absorption that is under 1 per μm, but can still matter in a thick piece, begins at the least direct gap of 3.86 eV.", "Some polarisation reaches 1 per μm at 4.61 eV, and at 5.29 eV all of them do, a spread of 0.68 eV. By axis, it is first reached at 4.61 eV across c and 5.29 eV along c."]}, "run_times": {"this_property": ["HSE06 single point with band energies (11 atoms, 72 k-points, bands at 1 k-point): 13 s on 16 vCPUs (AMD EPYC).", "r²SCAN single point with independent-particle optics, 2 runs (11 atoms, 128 k-points): 5 s (1 k-point for the optics, 33 empty bands) and 54 s (47 empty bands) on 4 vCPUs (AMD EPYC).", "Together these used 7.4 vCPU-minutes."]}}